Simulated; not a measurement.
{"step": "BH* → B* + H*", "face": "Rh(100)", "about": "Part of a network of reactions for the thermal atomic layer deposition of Rh on itself. The slab was cut from the crystal at rev-vdW-DF2's lattice (a = 3.811 Å), and is 7.6 Å thick, with its lowest 60% of atoms held. In rev-vdW-DF2 its surface energy is 14% above that of the lowest face that was tried, (111). In rev-vdW-DF2's tests of this slab with Cl, CO and an adatom, a finer k-mesh than the energies' moved an energy of adsorption by up to 0.01 eV (0.6%), a wider cell (where the site was the same) by 0.007 eV (0.4%), and more held layers by 0.02 eV (1.1%), where the percentages are of those energies' mean size.", "method": "Plane-wave PAW DFT in our DFT code. rev-vdW-DF2 made the structures and vibrations, from starts that learned potentials proposed, and r²SCAN+rVV10, optB88-vdW and RPBE are single points on those structures. optB88-vdW is close kin to rev-vdW-DF2, so their agreement shows little, and RPBE has no dispersion, so it binds large fragments too weakly. A star marks what is adsorbed. Each fragment is alone in its cell on a clean face, where a film that grows is crowded and rough. Energies are electronic, with no zero-point energy unless they say so. The slab is Rh80, with its lowest 48 atoms held, in a cell of 1.16 nm² by 22.5 Å, with a dipole correction. Its k-mesh is 2×2 shifted for structures and 3×3 for energies, which are extrapolated from a Gaussian smearing of 0.2 eV. Each energy had a search for lower electronic states. rev-vdW-DF2's also tested for a magnet, and the other methods have spin only where it found one. Wavenumbers are with the slab held still, so by the reduced mass the stretch of a bond to one of its atoms is too low, by up to about half where that atom is much the lighter. Reactants and products are each at their lowest found, and apart, from runs that aren't among those timed here. Atoms count as bonded within 1.22 times the sum of their covalent radii plus 0.1 Å, and hollows of different stacking aren't told apart.", "search": "The learned potential PET-MAD began 18 scans and 40 guesses with the bonds half made, and refined the lowest, which it also tried at 24 other places. Another learned potential climbed from 32 copies of the lowest tops. DFT tried 1 of the lowest paths, and a lower one may exist. Moves between sites and conformers are taken to be faster than the step. One calculator jumped between all these structures, which is the likely cause of any warning on its trajectory's energy.", "known_errors": ["Against 15 barriers of small molecules on Ru, Rh, Ir and NiAl, derived from measurements (three are those of functionals that match molecular beams, one of them RPBE), the mean absolute error was 0.41 eV (46% of the mean size) in rev-vdW-DF2, 0.50 (55%) in r²SCAN+rVV10, 0.35 (39%) in optB88-vdW and 0.16 (18%) in RPBE. On average rev-vdW-DF2 put the 7 from the gas 0.56 eV (77%) too low, the 5 splittings on the surface 0.29 eV (31%) too low and the 3 recombinations 0.28 eV (22%) too high. In rev-vdW-DF2, 29 differences between them of over 0.2 eV (0.87 on average) were 58% off, and 86% had the right sign. So rev-vdW-DF2 missed our pass mark (0.2 eV and 25%, with differences under 50% off and 85% right in sign). RPBE met it. Trends between faces are barely tested. No measured case had a halogen, a precursor or a large ligand, or was on Mo or a silicide.", "A random 162 steps were searched again on PET-MAD alone, about three times as hard and from another seed. In rev-vdW-DF2 its top was over 0.1 eV lower (about 14% of a typical barrier) in 24, and that much higher in 11. Only 10 of the lower ones were converged saddles that lead to the products, and those were at most 0.5 eV lower.", "As a test of the program alone, VASP made r²SCAN+rVV10 single points on the same structures for 1099 steps of smaller fragments without spin. Its barriers differed from our DFT code's by a mean 0.004 eV (0.6% of their mean size), and by at most 0.03."], "outcome": "The top is a saddle that was converged on DFT's forces, with a negative curvature along its mode. DFT relaxations from its two sides gave the structures before and after it. Those could stop at 0.05 eV/Å, so either may be a shelf and no true minimum. The saddle's mode hardly changes the reacting B–H distance, so it's mainly another motion, such as a turn, a slide or an approach to the slab.", "top_above_the_reactants_eV": {"rev-vdW-DF2": 0.0, "r²SCAN+rVV10": 0.0, "optB88-vdW": 0.01, "RPBE": 0.01, "range": "0.01 eV, of values near zero (0.01 eV without RPBE)"}, "reaction_energy_eV": {"rev-vdW-DF2": -0.35, "r²SCAN+rVV10": -0.41, "optB88-vdW": -0.35, "RPBE": -0.32, "range": "0.09 eV, 25% of their mean size (0.06 eV without RPBE)", "signs": "agree"}, "rates": {"about": "By transition-state theory, at kT/h over the highest in free energy of the top and the two sides, with no tunnelling, diffusion or count of equivalent paths. Where two fragments meet, a constant is per site, and is to be multiplied by both coverages. The adsorbate's atoms vibrate harmonically on a rigid slab, with imaginary modes and those under 50 cm⁻¹ raised to that, which understates the entropy of what is loosely bound.", "°C": [200, 300, 400], "forward": {"rev-vdW-DF2_zero_point_change_to_the_top_eV": -0.01, "rev-vdW-DF2_prefactor_over_the_top_at_300_°C_per_s": "4.5e+12", "log10_rate_constant_per_s": {"rev-vdW-DF2": [12.8, 12.8, 12.8], "r²SCAN+rVV10": [12.8, 12.8, 12.8], "optB88-vdW": [12.7, 12.7, 12.7], "RPBE": [12.7, 12.7, 12.7], "range": [0.1, 0.1, 0.1], "range_without_RPBE": [0.1, 0.1, 0.1]}}, "backward": {"rev-vdW-DF2_zero_point_change_to_the_top_eV": -0.01, "rev-vdW-DF2_prefactor_over_the_top_at_300_°C_per_s": "6.2e+12", "log10_rate_constant_per_s": {"rev-vdW-DF2": [9.1, 9.8, 10.2], "r²SCAN+rVV10": [8.5, 9.3, 9.8], "optB88-vdW": [9.1, 9.7, 10.2], "RPBE": [9.4, 10.0, 10.4], "range": [0.9, 0.7, 0.6], "range_without_RPBE": [0.6, 0.5, 0.4]}}}, "in_rev-vdW-DF2": {"apart": {"BH*": "B to 5 Rh; H to 1 Rh", "B*": "B to 5 Rh", "H*": "H to 2 Rh"}, "along_the_path": {"before": {"eV_against_the_top_on_the_structures_mesh": 0.0, "parting_B1–H2_Å": 1.41, "bonded": "B to 5 Rh; H to 1 Rh"}, "top": {"eV_against_the_top_on_the_structures_mesh": 0.0, "parting_B1–H2_Å": 1.41, "bonded": "B to 5 Rh; H to 1 Rh"}, "after": {"eV_against_the_top_on_the_structures_mesh": -0.29, "parting_B1–H2_Å": 2.7, "bonded": "B to 5 Rh; H to 2 Rh"}}, "at_the_top": {"bonds_to_the_slab_Å": {"B1–Rh(s)": [2.04, 2.06, 2.06, 2.08, 2.42], "H2–Rh(s)": [1.73]}, "own_bonds_Å": {"B1–H2": 1.41}, "bader_charge_e": 0.11, "bader_charges_e": {"B1": 0.32, "H2": -0.2}, "work_function_eV": {"clean": 5.37, "with_it": 5.4}, "d_band_centre_of_the_bonded_atoms_when_clean_eV": -1.81, "largest_move_of_a_slab_atom_Å": 0.16, "wavenumbers_cm-1": "177i 301 512 545 844 1597", "structure_Å": "B1 0.00 0.00 0.61; H2 0.95 0.50 1.52; Rh(s) -0.01 -0.02 -1.81; Rh(s) 1.41 1.40 0.12; Rh(s) 1.40 -1.45 0.08; Rh(s) -1.43 1.39 0.08; Rh(s) -1.41 -1.41 0.08"}}, "run_times": ["a search for a fragment's poses with the learned potential PET-MAD (82 atoms): 187 s on 16 vCPUs (AMD EPYC).", "a search for a step's saddles with the learned potential PET-MAD (82 atoms): 747 s on 16 vCPUs (Intel Xeon).", "rev-vdW-DF2 search for a saddle and its ends in our DFT code, with the learned potential PET-MAD choosing the steps (82 atoms): 525 s on 16 vCPUs (Intel Xeon).", "rev-vdW-DF2 relaxation of a slab in our DFT code (80 atoms): 67 s on 16 vCPUs (Intel Xeon).", "rev-vdW-DF2 single point on a slab in our DFT code, with a search for lower electronic states, 3 runs (80 to 82 atoms): 26 to 531 s each on 16 vCPUs (AMD EPYC).", "r²SCAN+rVV10 single point on a slab in our DFT code, with a search for lower electronic states, 2 runs (80 to 82 atoms): 198 to 309 s each on 16 vCPUs (AMD EPYC, Intel Xeon).", "optB88-vdW single point on a slab in our DFT code, with a search for lower electronic states, 2 runs (80 to 82 atoms): 79 to 98 s each on 16 vCPUs (Intel Xeon).", "RPBE single point on a slab in our DFT code, with a search for lower electronic states, 2 runs (80 to 82 atoms): 41 to 95 s each on 16 vCPUs (Intel Xeon).", "searches for saddles and their ends with a learned potential, and not DFT (82 atoms): 9 s on one shared H100.", "rev-vdW-DF2 force constants of an adsorbate by finite differences in our DFT code (82 atoms): 201 s on 16 vCPUs (AMD EPYC)."]}